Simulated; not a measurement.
{"formula": "Zr2Pt2SnGe", "space_group": "Pm", "property": "effective masses", "method": {"name": "r²SCAN without spin–orbit coupling or phonons, as the bare bands' conductivity masses, averaged over each edge's carriers at 300 K", "program": "The DFT code and BoltzTraP2 26.3.1", "known_error": "In our tests against HSE06 with spin–orbit coupling, r²SCAN's mean masses were 8% off for the electrons of 12 semiconductors and 13% off for the holes of nine, which were mostly too light."}, "notes": ["A carrier's mass is the harmonic mean over directions.", "The distance to the next band is the least at one k-point, among the states within 0.1 eV of the edge.", "Spin–orbit coupling on its heavy atoms can change the masses markedly.", "The remaining notes are on the crystal's structure and ground state.", "In an intermetallic compound, boride, carbide or silicide of a transition metal, the gap in r²SCAN can be too wide as well as too narrow.", "With spin–orbit coupling a gap in r²SCAN is usually too narrow, so it needn't be nearer the real one than the gap without."], "caution": "The crystal's structure or ground state is in some doubt; see the notes after the results.", "structure": {"cell": {"a": 10.871, "b": 4.439, "c": 10.874, "beta": 109.5}, "sites": [["Zr", "1a", 0, 0, 0], ["Zr", "1a", 0.2441, 0, 0.7518], ["Zr", "1a", 0.4936, 0, 0.4896], ["Zr", "1a", 0.7492, 0, 0.2475], ["Zr", "1b", 0.1213, 0.5, 0.3671], ["Zr", "1b", 0.3699, 0.5, 0.1227], ["Zr", "1b", 0.6267, 0.5, 0.8768], ["Zr", "1b", 0.8688, 0.5, 0.6216], ["Pt", "1a", 0.244, 0, 0.9993], ["Pt", "1a", 0.497, 0, 0.7473], ["Pt", "1a", 0.741, 0, 0.4919], ["Pt", "1a", 0.9981, 0, 0.2439], ["Pt", "1b", 0.1202, 0.5, 0.627], ["Pt", "1b", 0.3697, 0.5, 0.3662], ["Pt", "1b", 0.627, 0.5, 0.1278], ["Pt", "1b", 0.8777, 0.5, 0.8773], ["Sn", "1a", 0.4976, 0, 0.9989], ["Sn", "1a", 0.747, 0, 0.7472], ["Sn", "1a", 0.9967, 0, 0.4972], ["Sn", "1b", 0.371, 0.5, 0.6219], ["Ge", "1a", 0.246, 0, 0.2456], ["Ge", "1b", 0.121, 0.5, 0.8736], ["Ge", "1b", 0.6211, 0.5, 0.3703], ["Ge", "1b", 0.8735, 0.5, 0.1226]], "relaxed_in": "r²SCAN", "starting_structure": "a calculated one from the Open Quantum Materials Database"}, "values": {"electron_mass_mₑ": 0.97, "electron_masses_by_direction_mₑ": {"along b": 0.96, "at 16° from c": 0.98, "at 16° from the normal to the bc plane": 0.99}, "electron_density_of_states_mass_mₑ": 2.1, "effective_density_of_conduction_states_at_300_K_per_cm3": 7.9e+19, "conduction_bottom_at": "Γ", "distance_to_the_next_conduction_band_eV": 0.0, "hole_mass_mₑ": 0.76, "hole_masses_by_direction_mₑ": {"along b": 0.67, "at 13° from the normal to the bc plane": 0.77, "at 13° from c": 0.88}, "hole_density_of_states_mass_mₑ": 2.4, "effective_density_of_valence_states_at_300_K_per_cm3": 9.2e+19, "valence_top_at": "Γ", "distance_to_the_next_valence_band_eV": 0.0}, "ground_state": {"method": "r²SCAN", "program": "dft", "energy_above_hull_meV_per_atom": 14, "magnetic_order": "none"}, "notes_on_the_results": {"notes": ["The remaining notes are on the crystal's structure and ground state.", "The ground state's band edges weren't searched for again with spin–orbit coupling, so its gap with that may be too wide."]}, "run_times": {"this_property": ["r²SCAN single point with band energies, 6 runs (24 atoms, 24 k-points): from 33 s (bands at 39 k-points) to 3.6 min (bands at 320 k-points) on 16 vCPUs (AMD EPYC), summing to 14 min.", "BoltzTraP2, band interpolation and Boltzmann transport (24 atoms, 11 bands, 798 irreducible k-points): 31 s on 4 vCPUs (AMD EPYC).", "Together these used 3.9 vCPU-hours."]}}